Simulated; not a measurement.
{"formula": "SnS", "space_group": "Cmcm", "property": "point defect", "of": {"defect": "Mg on Sn's site"}, "method": {"name": "HSE06 supercell at one k-point, with the atoms held where r²SCAN+rVV10 left them after a search in PBEsol, and corrected for its size", "program": "VASP 6.6.1, with our DFT code for the band gap and the permittivities, and pydefect 0.10.1 for the correction", "known_error": "This sort of defect wasn't checked systematically, but donors' levels deeper than 0.1 eV were 0.3 eV from measured ones on average, and anion vacancies' 0.5 eV."}, "notes": ["An electron that might trap itself beside it wasn't sought. Places off the site weren't searched at a charge of 0, and so small an ion may lie lower at one. Only the nearest neighbours are listed, so longer bonds may be left out.", "The remaining notes are on the crystal's structure and ground state.", "A real form can lie above another if it is made at high pressure or temperature. DFT can also misrank two forms, as r²SCAN puts rutile above anatase, and hcp Co above bcc."], "caution": "Some of these results are doubtful; see the notes after them.", "values": {"host_band_gap_eV": 0.56, "stable_charges": [0], "transition_levels": []}, "structure": {"cell": {"a": 4.062, "b": 11.565, "c": 4.063}, "sites": [["Sn", "4c", 0, 0.1251, 0.25], ["S", "4c", 0, 0.3476, 0.25]], "relaxed_in": "r²SCAN+rVV10", "starting_structure": "a calculated one from the Materials Project"}, "ground_state": {"method": "r²SCAN+rVV10", "program": "our DFT code", "energy_above_hull_meV_per_atom": 23, "magnetic_order": "none"}, "notes_on_the_results": {"notes": ["By its imaginary polar vibration the perfect crystal would distort at 0 K, and these numbers are for the undistorted form.", "Charges from +2 to −2 were calculated, in a supercell of 48 atoms whose images lie 11.6 Å apart. There, at one mean-value k-point, away from Γ, VASP relaxed 15 defect structures with PBEsol, and then, with r²SCAN+rVV10, the best at each charge that the defect held. A relaxation stops, often at its first step in the second functional, once it is predicted to gain under 4 meV more in the first or 8 meV in the second, and that gain is counted. One that runs out of steps may have up to 50 meV left. The size correction (after Kumagai and Oba) uses a static permittivity taken as 20 to over 200 by axis. In our DFT code's perturbation theory with r²SCAN a polar vibration is imaginary, at 97i cm⁻¹, so the crystal has no static permittivity of its own, and that vibration is taken as real and very soft.", "VASP then ran HSE06 on one of the defect's structures and on the perfect cell, with the atoms held. Those are the states that were stable in r²SCAN or might become so, and the hybrid hasn't tested any other charge. The valence-band top is the perfect cell's highest level, moved by r²SCAN's step from its k-point to the true top, and the gap of 0.6 eV is HSE06's by our DFT code. These values leave out spin–orbit coupling, which narrows the ground state's gap by 0.02 eV.", "The defect is neutral at every Fermi level, with no level found in the gap. No positive state was found to be stable in the gap. No negative state was found to be stable in the gap.", "Counting from the valence-band top, the study from r²SCAN+rVV10's energies, in the same gap, has no level in the gap.", "At a charge of 0, it has 5 S at 2.42 to 2.73 Å, where Sn had 5 S at 2.57 to 2.89 Å, and lies 0.6 Å off the site.", "The remaining notes are on the crystal's structure and ground state.", "The crystal lies 23 meV per atom above another structure of this formula, a measured one (COD 8104281) in space group Pnma.", "In r²SCAN+rVV10, a gap as narrow as this crystal's is often half the real one, or less."]}, "run_times": {"this_property": ["Our DFT code, r²SCAN single point, 2 runs (4 atoms): 3 s (120 k-points) and 7 s (400 k-points) on 4 vCPUs (AMD EPYC).", "Our DFT code, r²SCAN single point with band energies, 5 runs (4 atoms): from 5 s (240 k-points, bands at 10 k-points) to 8 s (240 k-points, bands at 239 k-points) on 4 vCPUs (AMD EPYC), summing to 30 s.", "Our DFT code, HSE06 single point with band energies (4 atoms, 300 k-points, bands at 5 k-points): 54 s on 16 vCPUs (Intel Xeon).", "Our DFT code, r²SCAN DFPT Γ-point phonons, permittivity and Born charges with their ground state (4 atoms, 240 k-points, 750-point k-mesh for the density and further k-points of its own for the field's response): 36 s on 16 vCPUs (AMD EPYC).", "pydefect, finite-size charge corrections, 14 runs: 2 to 3 s each on 4 vCPUs (AMD EPYC), summing to 37 s.", "Its runs, timed or not, include those on the perfect crystal, and the semilocal search for the defect's structures."]}}